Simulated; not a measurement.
{"formula": "Ni2Pt", "space_group": "Cm", "property": "magnetic ground state among collinear orders", "method": {"name": "r²SCAN", "program": "dft", "known_error": "On metals of V to Ni other than oxides and halides in our tests, it told rightly whether a magnet has a net moment or is an antiferromagnet in 82 of 96, made strong magnets' net moments 14% too large on average, and gave moments to 13 of 22 that have no magnetic order. Its competing phases and elements may have used any of our builds. Put on one zero, their energies agreed within 0.13 meV per atom in nine of ten, but about one magnetic run in fifty ended in another state."}, "notes": ["The moments are spins alone, and a site's is that within a sphere whose radius is about 0.4 of its atom's shortest bond.", "A label such as Ni1 counts that element's sites, in the structure's order.", "The values with spin–orbit coupling rest on a further run, with no atom moved and the spins started along c. All the others leave it out.", "Moments that are too large can reverse the polarisation's sign, as they do in iron.", "In our tests r²SCAN made most magnetic metals' net moments too large, a few by over half. A weak moment can be several times too large, and even a large one may not be real."], "caution": "Some of these results are doubtful; see the notes after them.", "values": {"magnetic_order": "ferromagnetic", "kind_of_order_is_decided_in_this_method": true, "net_moment_μB_per_formula_unit": 1.99, "magnetisation_T": 0.62, "site_moments_μB": {"Ni1": 0.92, "Ni2": 0.89, "Ni3": 0.94, "Ni4": 0.9, "Pt1": 0.31, "Pt2": 0.31}, "spin_polarisation_at_fermi_level_percent": -67, "with_spin_orbit": {"sizes_of_spin_moments_μB": {"Ni": 0.9, "Pt": 0.31}, "net_spin_moment_μB_per_formula_unit": 1.96}, "without_it_on_the_same_k_points": {"sizes_of_spin_moments_μB": {"Ni": 0.92, "Pt": 0.32}, "net_spin_moment_μB_per_formula_unit": 2.02}, "list_of_orders": [{"order": "parallel spins", "energy_meV_per_magnetic_atom": 0}, {"order": "spins opposed in none of the Ni2–Pt2 pairs at 2.53 Å, none of the Ni3–Ni4 pairs at 2.55 Å, none of the Ni1–Ni2 pairs at 2.55 Å, none of the Ni2–Ni4 pairs at 2.57 Å and all of the Ni4–Pt2 pairs at 2.66 Å", "energy_meV_per_magnetic_atom": 26}, {"order": "spins opposed in none of the Ni3–Ni4 pairs at 2.55 Å, all of the Ni1–Ni2 pairs at 2.55 Å and none of the Ni2–Ni4 pairs at 2.57 Å (no moment on Pt)", "energy_meV_per_magnetic_atom": 40}, {"order": "spins opposed in all of the Ni2–Pt2 pairs at 2.53 Å, all of the Ni3–Ni4 pairs at 2.55 Å, all of the Ni1–Ni2 pairs at 2.55 Å, none of the Ni2–Ni4 pairs at 2.57 Å and none of the Ni4–Pt2 pairs at 2.66 Å (0.2 μB on Pt)", "energy_meV_per_magnetic_atom": 72}]}, "structure": {"cell": {"a": 9.482, "b": 2.664, "c": 6.152, "beta": 104.88}, "sites": [["Ni", "2a", 0, 0, 0], ["Ni", "2a", 0.0587, 0, 0.6175], ["Ni", "2a", 0.3394, 0, 0.6717], ["Ni", "2a", 0.6758, 0, 0.3512], ["Pt", "2a", 0.4003, 0, 0.2949], ["Pt", "2a", 0.716, 0, 0.9388]], "relaxed_in": "r²SCAN", "starting_structure": "a calculated one from the Alexandria database"}, "ground_state": {"method": "r²SCAN", "program": "dft", "energy_above_hull_meV_per_atom": 82}, "notes_on_the_results": {"notes": ["By their coarse meshes of k-points, the list's energies can be several meV off.", "The polarisation is averaged over about 0.1 eV, and is negative since it favours the minority spin.", "Another structure of this formula, one from Alexandria in space group Cmcm, lies 75 meV per atom below the crystal.", "This is the lowest state found from 35 collinear starts. The list's distances and energies, per Ni, are from rougher runs with fewer k-points, on the structure relaxed from parallel spins. With the two compared states relaxed and with the full k-points, the best other state lies 22 meV per Ni higher. The list leaves out further states, from +52 up."]}}